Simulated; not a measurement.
{"series": "The ions of WHₙCl2, in the gas", "what_changes": "the number of H ligands, n", "about": "These values are gathered from the members' own records, and the series may have further members that aren't given here. A pair of members is compared in the methods that have both. The methods disagree on it if two put it in opposite orders, each by more than any stated margin, and it's otherwise too close to tell if one is within that margin. Signs are counted likewise. A percentage is null where the mean size is within the margin. Agreement between methods doesn't show that they're right.", "quantities": [{"quantity": "the vertical ionisation energy, in eV", "methods_and_checks": ["Single points in PySCF, in a triple-zeta basis with diffuse functions (quadruple zeta for CCSD(T)), on ωB97X-D3(BJ) structures, with a shared spin–orbit shift and, unless the value is vertical, zero-point energy. A member may never have been made. The check that follows covers only the members that are marked as within it. On 24 measured vertical ionisation energies of transition metals' compounds (d⁰ and d¹⁰ halides and oxides, metallocenes and two carbonyls), ωB97M-V is off by a mean of 0.22 eV (2.3%), which passes the limit of 5% that was set beforehand, as do its trends."], "members": [{"member": "WCl2", "note": "The triplet of WCl2 lies too close to its quintet to be sure of its spin.", "ωB97M-V": 8.3, "PBE0-D3(BJ)": 8.29, "r²SCAN-D4": 8.16, "B2GP-PLYP-D3(BJ)": 8.17, "CCSD(T)": 8.21}, {"member": "WHCl2", "ωB97M-V": 8.46, "PBE0-D3(BJ)": 8.42, "r²SCAN-D4": 8.26, "B2GP-PLYP-D3(BJ)": 8.3, "CCSD(T)": 8.36}, {"member": "WH2Cl2", "ωB97M-V": 8.55, "PBE0-D3(BJ)": 8.49, "r²SCAN-D4": 8.38, "B2GP-PLYP-D3(BJ)": 8.37, "CCSD(T)": 8.41}], "agreement": {"margin": 0.05, "all methods": {"on_each_member's_sign": {"agree": 3, "disagree": 0}, "on_each_pair's_order": {"agree": 2, "disagree": 0, "too_close_to_tell": 1}}, "PBE0-D3(BJ) against ωB97M-V": {"on_each_member's_sign": {"agree": 3, "disagree": 0}, "on_each_pair's_order": {"agree": 3, "disagree": 0}, "mean_difference": -0.0367, "mean_absolute_difference_as_percent_of_the_mean_size": 0.4, "mean_absolute_difference_in_changes_between_members_as_percent_of_their_mean_size": 20.0}, "r²SCAN-D4 against ωB97M-V": {"on_each_member's_sign": {"agree": 3, "disagree": 0}, "on_each_pair's_order": {"agree": 3, "disagree": 0}, "mean_difference": -0.17, "mean_absolute_difference_as_percent_of_the_mean_size": 2.0, "mean_absolute_difference_in_changes_between_members_as_percent_of_their_mean_size": 24.0}, "B2GP-PLYP-D3(BJ) against ωB97M-V": {"on_each_member's_sign": {"agree": 3, "disagree": 0}, "on_each_pair's_order": {"agree": 3, "disagree": 0}, "mean_difference": -0.157, "mean_absolute_difference_as_percent_of_the_mean_size": 1.9, "mean_absolute_difference_in_changes_between_members_as_percent_of_their_mean_size": 20.0}, "CCSD(T) against ωB97M-V": {"on_each_member's_sign": {"agree": 3, "disagree": 0}, "on_each_pair's_order": {"agree": 2, "disagree": 0, "too_close_to_tell": 1}, "mean_difference": -0.11, "mean_absolute_difference_as_percent_of_the_mean_size": 1.3, "mean_absolute_difference_in_changes_between_members_as_percent_of_their_mean_size": 20.0}}}, {"quantity": "the adiabatic ionisation energy, in eV", "methods_and_checks": ["Single points in PySCF, in a triple-zeta basis with diffuse functions (quadruple zeta for CCSD(T)), on ωB97X-D3(BJ) structures, with a shared spin–orbit shift and, unless the value is vertical, zero-point energy. A member may never have been made. Each ion has the lowest form that any start reached. Other isomers weren't searched for, and may lie lower. The check that follows covers only the members that are marked as within it. On 23 measured adiabatic ionisation energies of transition metals' compounds (small oxides, carbonyls, Cp compounds and three monofluorides), ωB97M-V is off by a mean of 0.22 eV (2.9%), which passes the limit of 5% that was set beforehand, as do its trends."], "members": [{"member": "WCl2", "note": "The triplet of WCl2 lies too close to its quintet to be sure of its spin.", "ωB97M-V": 8.04, "PBE0-D3(BJ)": 8.02, "r²SCAN-D4": 7.92, "B2GP-PLYP-D3(BJ)": 7.91, "CCSD(T)": 7.98}, {"member": "WHCl2", "ωB97M-V": 8.17, "PBE0-D3(BJ)": 8.13, "r²SCAN-D4": 8.0, "B2GP-PLYP-D3(BJ)": 8.03, "CCSD(T)": 8.11}, {"member": "WH2Cl2", "ωB97M-V": 8.24, "PBE0-D3(BJ)": 8.18, "r²SCAN-D4": 8.11, "B2GP-PLYP-D3(BJ)": 8.08, "CCSD(T)": 8.14}], "agreement": {"margin": 0.05, "all methods": {"on_each_member's_sign": {"agree": 3, "disagree": 0}, "on_each_pair's_order": {"agree": 2, "disagree": 0, "too_close_to_tell": 1}}, "PBE0-D3(BJ) against ωB97M-V": {"on_each_member's_sign": {"agree": 3, "disagree": 0}, "on_each_pair's_order": {"agree": 2, "disagree": 0, "too_close_to_tell": 1}, "mean_difference": -0.04, "mean_absolute_difference_as_percent_of_the_mean_size": 0.5, "mean_absolute_difference_in_changes_between_members_as_percent_of_their_mean_size": 20.0}, "r²SCAN-D4 against ωB97M-V": {"on_each_member's_sign": {"agree": 3, "disagree": 0}, "on_each_pair's_order": {"agree": 3, "disagree": 0}, "mean_difference": -0.14, "mean_absolute_difference_as_percent_of_the_mean_size": 1.7, "mean_absolute_difference_in_changes_between_members_as_percent_of_their_mean_size": 25.0}, "B2GP-PLYP-D3(BJ) against ωB97M-V": {"on_each_member's_sign": {"agree": 3, "disagree": 0}, "on_each_pair's_order": {"agree": 2, "disagree": 0, "too_close_to_tell": 1}, "mean_difference": -0.143, "mean_absolute_difference_as_percent_of_the_mean_size": 1.8, "mean_absolute_difference_in_changes_between_members_as_percent_of_their_mean_size": 15.0}, "CCSD(T) against ωB97M-V": {"on_each_member's_sign": {"agree": 3, "disagree": 0}, "on_each_pair's_order": {"agree": 2, "disagree": 0, "too_close_to_tell": 1}, "mean_difference": -0.0733, "mean_absolute_difference_as_percent_of_the_mean_size": 0.9, "mean_absolute_difference_in_changes_between_members_as_percent_of_their_mean_size": 20.0}}}, {"quantity": "the adiabatic electron affinity, in eV", "methods_and_checks": ["Single points in PySCF, in a triple-zeta basis with diffuse functions (quadruple zeta for CCSD(T)), on ωB97X-D3(BJ) structures, with a shared spin–orbit shift and, unless the value is vertical, zero-point energy. A member may never have been made. Each ion has the lowest form that any start reached. Other isomers weren't searched for, and may lie lower. The check that follows covers only the members that are marked as within it. On 36 measured adiabatic electron affinities of transition metals' compounds (mostly oxides and carbonyls, with only two halides), ωB97M-V is off by a mean of 0.20 eV (9.8%), which passes the limit of 12% that was set beforehand, as do its trends."], "members": [{"member": "WCl2", "note": "The methods disagree on the spin of WCl2⁻: the sextet is lower in PBE0-D3(BJ) and r²SCAN-D4, by up to 0.41 eV. The relaxed WCl2⁻ is taken as the quartet in every method. The triplet of WCl2 lies too close to its quintet to be sure of its spin.", "ωB97M-V": 2.15, "PBE0-D3(BJ)": 1.78, "r²SCAN-D4": 1.65, "B2GP-PLYP-D3(BJ)": 2.03, "CCSD(T)": 2.07}, {"member": "WHCl2", "ωB97M-V": 1.79, "PBE0-D3(BJ)": 1.77, "r²SCAN-D4": 1.75, "B2GP-PLYP-D3(BJ)": 1.71, "CCSD(T)": 1.81}, {"member": "WH2Cl2", "ωB97M-V": 1.82, "PBE0-D3(BJ)": 1.75, "r²SCAN-D4": 1.67, "B2GP-PLYP-D3(BJ)": 1.7, "CCSD(T)": 1.83}], "agreement": {"margin": 0.05, "all methods": {"on_each_member's_sign": {"agree": 3, "disagree": 0}, "on_each_pair's_order": {"agree": 0, "disagree": 1, "too_close_to_tell": 2}}, "PBE0-D3(BJ) against ωB97M-V": {"on_each_member's_sign": {"agree": 3, "disagree": 0}, "on_each_pair's_order": {"agree": 0, "disagree": 0, "too_close_to_tell": 3}, "mean_difference": -0.153, "mean_absolute_difference_as_percent_of_the_mean_size": 8.0, "mean_absolute_difference_in_changes_between_members_as_percent_of_their_mean_size": 97.2}, "r²SCAN-D4 against ωB97M-V": {"on_each_member's_sign": {"agree": 3, "disagree": 0}, "on_each_pair's_order": {"agree": 0, "disagree": 1, "too_close_to_tell": 2}, "mean_difference": -0.23, "mean_absolute_difference_as_percent_of_the_mean_size": 12.0, "mean_absolute_difference_in_changes_between_members_as_percent_of_their_mean_size": 127.8}, "B2GP-PLYP-D3(BJ) against ωB97M-V": {"on_each_member's_sign": {"agree": 3, "disagree": 0}, "on_each_pair's_order": {"agree": 2, "disagree": 0, "too_close_to_tell": 1}, "mean_difference": -0.107, "mean_absolute_difference_as_percent_of_the_mean_size": 5.6, "mean_absolute_difference_in_changes_between_members_as_percent_of_their_mean_size": 11.1}, "CCSD(T) against ωB97M-V": {"on_each_member's_sign": {"agree": 3, "disagree": 0}, "on_each_pair's_order": {"agree": 2, "disagree": 0, "too_close_to_tell": 1}, "mean_difference": -0.0167, "mean_absolute_difference_as_percent_of_the_mean_size": 1.9, "mean_absolute_difference_in_changes_between_members_as_percent_of_their_mean_size": 27.8}}}, {"quantity": "the peak of the total cross section for ionisation by electrons, in Å²", "methods_and_checks": ["The binary-encounter-Bethe (BEB) model, on PySCF's Hartree–Fock orbitals with its threshold moved to DFT's ionisation energy, or on G₀W₀'s levels from ωB97X-D3(BJ). Both have core potentials beyond Ne. On 1 measured peak cross section of a transition metal's compound, BEB on Hartree–Fock's levels is off by 0.30 Å² (2.0%), but that is too few to judge."], "members": [{"member": "WCl2", "note": "The triplet of WCl2 lies too close to its quintet to be sure of its spin.", "BEB on Hartree–Fock's levels": 11.3, "BEB on G₀W₀'s levels": 13.0}, {"member": "WHCl2", "BEB on Hartree–Fock's levels": 11.2, "BEB on G₀W₀'s levels": 13.0}, {"member": "WH2Cl2", "BEB on Hartree–Fock's levels": 11.4, "BEB on G₀W₀'s levels": 13.1}], "agreement": {"BEB on G₀W₀'s levels against BEB on Hartree–Fock's levels": {"on_each_member's_sign": {"agree": 3, "disagree": 0}, "on_each_pair's_order": {"agree": 2, "disagree": 0, "too_close_to_tell": 1}, "mean_difference": 1.73, "mean_absolute_difference_as_percent_of_the_mean_size": 15.3, "mean_absolute_difference_in_changes_between_members_as_percent_of_their_mean_size": 50.0}}}, {"quantity": "the mean static electronic polarisability, in Å³", "methods_and_checks": ["ωB97M-V without its VV10 term, in PySCF, with all electrons in x2c-TZVPPall and diffuse functions. The polarisability is the electronic part alone, from the dipole in small static fields. The check that follows covers only the members that are marked as within it. On 16 measured polarisabilities (of hydrides, halides, three metallocenes and OsO4), ωB97M-V is off by a mean of 0.31 Å³ (3.6%), which passes the limit of 6% that was set beforehand, as do its trends."], "members": [{"member": "WCl2", "note": "The triplet of WCl2 lies too close to its quintet to be sure of its spin.", "ωB97M-V": 10.9}, {"member": "WHCl2", "ωB97M-V": 10.7}, {"member": "WH2Cl2", "ωB97M-V": 10.9}]}]}